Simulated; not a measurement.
{"formula": "Sr3Al2As4", "space_group": "C2/c", "property": "point defect", "of": {"defect": "Al vacancy"}, "method": {"name": "HSE06 supercell at one k-point, with the atoms held where r²SCAN+rVV10 left them after a search in PBEsol, and corrected for its size", "program": "VASP 6.6.1, with our DFT code for the band gap and the permittivities, and pydefect 0.10.1 for the correction", "known_error": "This sort of defect wasn't checked systematically, but donors' levels deeper than 0.1 eV were 0.3 eV from measured ones on average, and anion vacancies' 0.5 eV; it binds localised holes less deeply than our study in r²SCAN, by up to 2 eV in the widest gaps."}, "notes": ["Charges from +3 to −3 were calculated, in a supercell of 54 atoms whose images lie 10.4 Å apart. There, at one mean-value k-point, away from Γ, VASP relaxed 54 defect structures with PBEsol, and then, with r²SCAN+rVV10, the best at each charge that the defect held. A relaxation stops, often at its first step in the second functional, once it is predicted to gain under 4 meV more in the first or 8 meV in the second, and that gain is counted. One that runs out of steps may have up to 50 meV left. The size correction (after Kumagai and Oba) uses a static permittivity of 13.6 to 17.4 by axis.", "The remaining notes are on the crystal's structure and ground state.", "The gap in r²SCAN+rVV10 is typically 20 to 30% too narrow, by our tests."], "caution": "Some of these results are doubtful; see the notes after them.", "structure": {"cell": {"a": 13.5, "b": 10.442, "c": 6.806, "beta": 90.48}, "sites": [["Sr", "4e", 0, 0.0982, 0.25], ["Sr", "8f", 0.1221, 0.3704, 0.5381], ["Al", "8f", 0.205, 0.1234, 0.9189], ["As", "8f", 0.116, 0.3245, 0.0245], ["As", "8f", 0.159, 0.0822, 0.5741]], "relaxed_in": "r²SCAN+rVV10", "starting_structure": "a calculated one from the Materials Project"}, "values": {"host_band_gap_eV": 1.78, "stable_charges": [3, 1, -1, -3], "further_charges_may_be_stable": true, "transition_levels": [{"charges": "+3/+1", "above_valence_band_eV": 0.12, "below_conduction_band_eV": 1.65}, {"charges": "+1/-1", "above_valence_band_eV": 0.56, "below_conduction_band_eV": 1.22}, {"charges": "-1/-3", "above_valence_band_eV": 0.75, "below_conduction_band_eV": 1.03}]}, "ground_state": {"method": "r²SCAN+rVV10", "program": "our DFT code", "energy_above_hull_meV_per_atom": 0, "magnetic_order": "none"}, "notes_on_the_results": {"notes": ["VASP then ran HSE06 on eight of the defect's structures and on the perfect cell, with the atoms held. Those are the states that were stable in r²SCAN or might become so, and the hybrid hasn't tested any other charge. The valence-band top is the perfect cell's highest level, moved by r²SCAN's step from its k-point to the true top, and the gap of 1.8 eV is HSE06's by our DFT code.", "As the Fermi level rises through the gap, the defect's charge goes from +3 to +1, then −1, then −3. (+3/+1) lies 0.12 eV above the valence-band top and 1.65 eV below the conduction-band bottom. It takes more than one electron at once (negative U), and there the charge +2 lies 0.16 eV higher. (+1/−1) lies 0.56 eV above the valence-band top and 1.22 eV below the conduction-band bottom. It takes more than one electron at once (negative U), and there the charge 0 lies 0.28 eV higher. (−1/−3) lies 0.75 eV above the valence-band top and 1.03 eV below the conduction-band bottom. It takes more than one electron at once, but there the charge −2 lies 0.03 eV higher, so near that a negative U isn't shown.", "Counting from the valence-band top, the study from r²SCAN+rVV10's energies, in the same gap, has (+3/+1) at 0.07 eV; (+1/−1) at 0.47 eV; (−1/−2) unsettled at 0.56 eV; (−2/−3) at 0.82 eV. That study's energy at a charge of −2 isn't plain r²SCAN's, whose self-interaction tends to spread a carrier. The trapped hole's energy is taken from its orbital, as calculated in the same structure without that carrier. Not all of that study's levels are settled.", "At a charge of −3, its 4 nearest As (at first 2.46 to 2.53 Å away) move by up to 0.3 Å outwards. At a charge of −1, its 4 nearest As (at first 2.46 to 2.53 Å away) move by up to 0.3 Å outwards and 0.6 Å inwards, and two As have formed a bond of 2.62 Å. At a charge of +1, one As atom nearby moves 1.5 Å towards the site, and then has 2 As at 2.47 to 2.52 Å. At a charge of +3, one As atom nearby moves 2.3 Å, into the empty site, and then has 3 As at 2.46 to 2.52 Å.", "With self-interaction taken out, the study in r²SCAN traps a hole 0.82 eV from the valence-band top, at a charge of −2. Methods can differ by half an eV or more on such a carrier, even on one structure.", "At a charge of −1 or above, the vacancy's holes can bond the anions around it in many ways. So further starting structures brought those anions together, or moved one towards the empty site. The most promising new structures, if any, were also relaxed in r²SCAN+rVV10, and count where it finds them clearly lower. A still lower one isn't ruled out. That near the valence-band top, and at so high a charge, (+3/+1) may not lie in the gap at all, given the error of the correction for the cell's size.", "At a charge of +3 it has in effect become As on Al's site beside a vacancy of As. No barrier to that change was calculated, so a plain vacancy may persist, with other levels. Only the nearest neighbours are listed, so longer bonds may be left out."]}, "run_times": {"this_property": ["Our DFT code, r²SCAN single point (18 atoms, 24 k-points): 7 s on 4 vCPUs (AMD EPYC).", "Our DFT code, r²SCAN single point (18 atoms, 90 k-points): 14 s on 16 vCPUs (AMD EPYC).", "Our DFT code, r²SCAN single point with band energies (18 atoms, 24 k-points, bands at 64 k-points): 16 s on 16 vCPUs (AMD EPYC).", "Our DFT code, r²SCAN single point with band energies, 2 runs (18 atoms): 12 s (24 k-points, bands at 5 k-points) and 27 s (50 k-points, bands at 4 k-points) on 4 vCPUs (AMD EPYC).", "Our DFT code, HSE06 single point with band energies (18 atoms, 36 k-points, bands at 1 k-point): 2.2 min on 32 vCPUs (AMD EPYC).", "Our DFT code, r²SCAN DFPT Γ-point phonons, permittivity and Born charges with their ground state (18 atoms, 30 k-points, further k-points of its own for the field's response): 7.4 min on 16 vCPUs (Intel Xeon).", "pydefect, finite-size charge corrections, 76 runs: 2 to 4 s each on 4 vCPUs, summing to 2.7 min.", "Its runs, timed or not, include those on the perfect crystal, and the semilocal search for the defect's structures."]}}